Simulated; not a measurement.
{"formula": "LaCrReO6", "space_group": "P-31c", "property": "magnetic ground state among collinear orders", "method": {"name": "r²SCAN+U (U = 1 eV on Cr)", "program": "dft", "known_error": "On oxides and halides with a U in our tests, it told rightly whether a magnet has a net moment or is an antiferromagnet in 158 of 184, missed measured ordered moments by 0.3 μB on average, and gave an order to 10 of 11 that really have none. Its competing phases and elements may have used any of our builds. Put on one zero, their energies agreed within 0.13 meV per atom in nine of ten, but about one magnetic run in fifty ended in another state."}, "notes": ["The moments are spins alone, and a site's is that within a sphere whose radius is about 0.4 of its atom's shortest bond. That holds only a third to three quarters of a 4d or 5d ion's spin.", "The values with spin–orbit coupling rest on a further run, with no atom moved and the spins started along c. All the others leave it out.", "The magnetic orders were compared without spin–orbit coupling, which is strong on Re, and can change which is lowest."], "caution": "Some of these results are doubtful; see the notes after them.", "values": {"magnetic_order": "antiferromagnetic", "kind_of_order_is_decided_in_this_method": false, "net_moment_μB_per_formula_unit": 0.0, "site_moments_μB": {"Cr": [2.39, -2.39], "Re": [0.4, -0.4], "O": [0.05, -0.05, 0.0]}, "with_spin_orbit": {"sizes_of_spin_moments_μB": {"Cr": 2.39, "Re": 0.37}}, "without_it_on_the_same_k_points": {"sizes_of_spin_moments_μB": {"Cr": 2.39, "Re": 0.4}}, "list_of_orders": [{"order": "parallel spins (0.5 μB on Re)", "energy_meV_per_magnetic_atom": 0}, {"order": "spins opposed in none of the Cr–Re pairs at 2.99 Å and half at 5.12 Å (0.5 μB on Re)", "energy_meV_per_magnetic_atom": 0.8}, {"order": "spins opposed in none of the Cr–Re pairs at 2.99 Å and all at 5.12 Å (0.5 μB on Re)", "energy_meV_per_magnetic_atom": 1.7}, {"order": "spins opposed in 1/3 of the Cr–Re pairs at 2.99 Å and none at 5.12 Å", "energy_meV_per_magnetic_atom": 5.3}, {"order": "the ground state's order (spins opposed in 2/3 of the Cr–Re pairs at 2.99 Å and none at 5.12 Å)", "energy_meV_per_magnetic_atom": 9.1}, {"order": "Cr opposed to Re (spins opposed in all of the Cr–Re pairs at 2.99 Å and all at 5.12 Å)", "energy_meV_per_magnetic_atom": 15.4}]}, "structure": {"cell": {"a": 5.167, "c": 10.281}, "sites": [["La", "2b", 0, 0, 0], ["Cr", "2c", "1/3", "2/3", 0.25], ["Re", "2d", "2/3", "1/3", 0.25], ["O", "12i", 0.0084, 0.3778, 0.6464]], "relaxed_in": "r²SCAN+U (U = 1 eV on Cr)", "starting_structure": "a calculated one from the Open Quantum Materials Database"}, "ground_state": {"method": "r²SCAN+U", "program": "dft", "energy_above_hull_meV_per_atom": 42}, "notes_on_the_results": {"notes": ["The lowest orders lie so close that the rougher and the final runs rank them differently, so the kind of order isn't decided.", "By their coarse meshes of k-points, the list's energies can be several meV off.", "Spins are opposed in 2/3 of the Cr–Re pairs at 2.98 Å. The spins form alternating (110) layers, 2.6 Å apart.", "This is the lowest state found from 13 collinear starts. The list's distances and energies, per Cr or Re atom, are from rougher runs with fewer k-points, on the structure relaxed from parallel spins. With the two compared states relaxed and with the full k-points, this state lies 1.5 meV per Cr or Re atom below parallel spins. The list leaves out further states, from +5.9 up.", "In its magnetic order, a distortion strains the crystal by up to 1.0% and shifts atoms by up to 0.06 Å, which is averaged out in the structure that is given. Before that averaging, Re has 6 O (2 at 1.88, 2 at 1.92 and 2 at 1.95 Å); Cr has 6 O (2 at 1.96, 2 at 1.97 and 2 at 2.00 Å).", "The electrons with a U may settle in several states, and this is the lowest that a search found in this cell.", "The ground state's band edges weren't searched for again with spin–orbit coupling, so its gap with that may be too wide.", "The crystal has moments on Re, which has no U, and in our tests on such compounds the gap in r²SCAN+U was typically a third of HSE06's."]}}